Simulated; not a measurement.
{"formula": "IrB", "space_group": "Cmcm", "property": "electric field gradients and quadrupole couplings", "method": {"name": "r²SCAN", "program": "dft", "known_error": "These runs use's own PAW data, which differ from the ground state's."}, "notes": ["The gradients are for atoms at rest. Vzz is the tensor's principal value of largest size. A coupling is the size of eQVzz/h, for the isotope's tabulated quadrupole moment Q (Stone, IAEA, INDC(NDS)-0833, 2021).", "Spin–orbit coupling is left out, which can move the gradients at and beside Ir. In our tests it moved some heavy elements' by next to nothing, and Bi's in Bi₂Se₃ by over half."], "caution": "Some of these results are doubtful; see the notes after them.", "values": {"sites": {"Ir": {"Vzz_1e21_V_per_m2": 41.3, "asymmetry": 0.06, "Vzz_axis": "along b (towards a neighbouring B)", "isotope": "191Ir", "quadrupole_coupling_size_MHz": 815, "highest_NQR_line_MHz": 408}, "B": {"Vzz_1e21_V_per_m2": 0.34, "asymmetry": 0.77, "isotope": "11B", "quadrupole_coupling_size_MHz": 0.338, "highest_NQR_line_MHz": 0.185}}}, "structure": {"cell": {"a": 3.984, "b": 5.853, "c": 3.944}, "sites": [["Ir", "4c", 0, 0.2466, 0.25], ["B", "4c", 0, 0.6057, 0.25]], "relaxed_in": "r²SCAN", "starting_structure": "a calculated one from the Open Quantum Materials Database"}, "ground_state": {"method": "r²SCAN", "program": "dft", "energy_above_hull_meV_per_atom": 0, "magnetic_order": "none"}, "notes_on_the_results": {"notes": ["By Löwdin's projections in the DFT code, Ir's d orbitals hold 7.83 electrons, and dxy + dx²−y² − (dxz + dyz)/2 − dz² is −0.18, with z along the axis of Vzz. These counts move charge from anions to cations, so they compare only between sites with like neighbours, and to about 0.03 electron. A positive imbalance makes Vzz more positive, but uneven p orbitals, which aren't counted, often outweigh it.", "The gradient at Ir is less sure than the known error says.", "At B, a coarser mesh of k-points may change the gradient by up to a quarter, or by 0.04 × 10²¹ V/m² where it is small.", "The remaining notes are on the crystal's structure and ground state.", "Learned potentials relaxed some other structures of this formula and put them higher, and DFT didn't calculate them, so one may still be lower."]}, "run_times": {"this_property": ["r²SCAN single point with electric field gradients (4 atoms, 21,952 k-points): 1.8 min on 4 vCPUs (Intel Xeon).", "r²SCAN single point with electric field gradients on a coarser k-mesh as a check (4 atoms, 8,400 k-points): 31 s on 4 vCPUs (Intel Xeon).", "r²SCAN single point (4 atoms, 4,608 k-points): 17 s on 4 vCPUs (AMD EPYC).", "Together these used 10 vCPU-minutes."]}}